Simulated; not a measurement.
{"formula": "Ca2Ni6As5", "space_group": "I4/mmm", "property": "plasma frequency and Fermi velocity", "method": {"name": "r²SCAN", "program": "The DFT code and BoltzTraP2 26.3.1", "known_error": "In our tests on 28 metals, its plasma frequencies missed the measured ones by 13% in the median and were mostly too high, most of all in the magnets Fe and FeSn, at 1.7 and 2.6 times the measured."}, "notes": ["BoltzTraP2 interpolated the bands from 684 irreducible k-points. The sums over the Fermi surface are at 300 K, without spin–orbit coupling. The plasma frequency is Drude's, unscreened. All electrons are taken to have one mean free path λ, which isn't calculated. Correlations that make electrons heavier are left out."], "values": {"plasma_frequency_eV": 3.97, "rms_fermi_velocity_1e5_m_per_s": 3.91, "resistivity_times_mean_free_path_1e-16_ohm_m2": 13.0, "lowest_plasma_frequency_eV": 2.92, "highest_plasma_frequency_eV": 4.4, "resistivity_times_mean_free_path_along_best_axis_1e-16_ohm_m2": 10.7, "resistivity_times_mean_free_path_along_worst_axis_1e-16_ohm_m2": 22.9}, "structure": {"cell": {"a": 4.01, "c": 25.177}, "sites": [["Ca", "4e", 0, 0, 0.151], ["Ni", "4d", 0, 0.5, 0.25], ["Ni", "8g", 0, 0.5, 0.0515], ["As", "2a", 0, 0, 0], ["As", "4e", 0, 0, 0.2976], ["As", "4e", 0, 0, 0.4016]], "relaxed_in": "r²SCAN", "starting_structure": "a calculated one, made by putting other elements into a structure from the Materials Project or the Crystallography Open Database and relaxing it with the learned potential PET-OMat"}, "ground_state": {"method": "r²SCAN", "program": "dft", "energy_above_hull_meV_per_atom": 30, "magnetic_order": "none"}, "notes_on_the_results": {"notes": ["The plasma frequency is 4.40 eV in the ab plane and 2.92 along c, with a root mean square of 3.97. On their own k-mesh, these sums have 0.61 states per eV and atom at the Fermi level.", "The resistivity times λ is 10.7 × 10⁻¹⁶ Ω m² in the ab plane and 22.9 along c, with a harmonic mean of 13.0."]}, "run_times": {"this_property": ["r²SCAN single point with band energies (13 atoms, 256 k-points, bands at 51 k-points): 31 s on 4 vCPUs (Intel Xeon).", "r²SCAN single point with band energies, 6 runs (13 atoms, 256 k-points): from 14 s (bands at 273 k-points) to 48 s (bands at 320 k-points) on 16 vCPUs, summing to 3.2 min.", "BoltzTraP2, band interpolation and Boltzmann transport, 4 runs (13 atoms, 9 bands): from 5 s (51 irreducible k-points) to 9 s (684 irreducible k-points) on 4 vCPUs (AMD EPYC), summing to 24 s.", "Together these used 56 vCPU-minutes."]}}